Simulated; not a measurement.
{"title": "Selective deposition: a molecule's loss from a full layer of Hhfac [hexafluoroacetylacetone (enol)] on bare Cu(111), by H₂O [water]", "notation": "A star marks what is bound to the surface. Where an atom or a bond is called the face's, it may be the layer's.", "scope": "Only a few sorts of loss were searched, and “the by-product” is whatever leaves the layer. The co-reactant has to react within the layer. Any that splits elsewhere on the metal and diffuses in is left out. No other isomer of what leaves was searched.", "series": [{"series": "Selective deposition: a molecule's loss from a layer of Hhfac [hexafluoroacetylacetone (enol)] on each surface, by H₂O [water]", "what_changes": "the surface"}, {"series": "Selective deposition: a molecule's loss from a layer of each inhibitor on bare Cu(111), by H₂O [water]", "what_changes": "the inhibitor"}, {"series": "Selective deposition: a molecule's loss from a layer of Hhfac [hexafluoroacetylacetone (enol)] on bare Cu(111), by each co-reactant", "what_changes": "the co-reactant"}], "method": {"slab": "The slab was cut from the bulk crystal, with 4 atomic layers. The lowest 2 are held at the bulk's places. Its pattern was then repeated in a wider cell. It carries a layer of C₅HO₂F₆ from Hhfac, held by O–Cu bonds (Hhfac → C₅HO₂F₆* + ½ H₂), with 4 in the cell, or 2.7 per nm². Learned potentials proposed that packing, and it's full by our own criterion. For each sort of loss up to three molecules were tried, from the half that the potential finds better held (or the nearest pairs, for a disulfide), and the easiest is given. A weaker one may go sooner, and the last ones later. For this record DFT relaxed all but the 54 held atoms of the slab's 164 (Cu₁₀₈C₂₀H₄O₈F₂₄), in a periodic cell of 13.08 by 13.08 Å at 120° (1.48 nm²) that is 27.5 Å high.", "dft": "Plane-wave PAW DFT, with a cutoff of 570 eV (around which the plane waves fade out), a 2×2 mesh of k-points shifted from Γ by 0.5 and 0.5 of a step, Gaussian smearing of 0.2 eV and a dipole correction. Each gas is one molecule in a box, at the same cutoff. Structures were converged on r²SCAN+rVV10's own forces, to 0.03 eV/Å unless a doubt says otherwise, by our optimiser, in which a learned potential only chooses the next point. Each energy is then a single point with a search for lower electronic states, magnetic ones included. The values in optB88-vdW, rev-vdW-DF2 and RPBE are such single points on r²SCAN+rVV10's structures, and not those methods' own minima or saddles. RPBE has no dispersion term, so can put a state that dispersion binds, as it does a large adsorbed molecule, far too high.", "search_for_poses": "The bound state is the lowest unreacted one that the searches for reactions met, so only places near the reacting sites were tried.", "search_for_reactions": "The sorts of reaction were chosen by rule, from the molecule's groups and the face's sites. Each was searched with the potential PET-MAD (PET-MAD-S 1.6, learned from r²SCAN without spin), with D3(BJ) added, from many docked starts at a few sites of each kind, by climbing from half-made bonds and by driving them. DFT followed the likeliest paths of the likeliest sorts, going by their tops and by how firmly their products are held. A product is its own path's, and a lower one may lie at another site. A saddle has a negative curvature in DFT, and was followed down on both sides. No barrier was searched for between the gas, the bound state and a path's own start. A lower path, or another reaction altogether, may exist.", "warnings": "The optimiser's points go through the program's interface for dynamics, which can warn of a trajectory's energy whenever the search jumps to an unrelated structure. A real change of electronic state at a given structure shows against its single point, and is then listed as a doubt.", "states": "All of these are r²SCAN+rVV10's, unless a key names another method. An atom's number is its place in the cell, and a bonded neighbour is any atom within about 1.3 times the sum of the covalent radii, which at a saddle can be a mere contact. Energies count from the surface before the step, with any arriving gas far away. An imaginary wavenumber is from DFT's curvature along a direction that the optimiser's model gave, so its size is a lower limit. Where a molecule has no bound empty level, its LUMO is a state of its box. A d band's centre is taken from 10 eV below the Fermi level to 5 eV above. The dipole is the whole cell's, and is positive where its positive end is on top. Lists of vibrations hold the other atoms still, and so can give a smaller imaginary one. Positions are those of the molecule and the atoms that hold it, with the vacuum along +z."}, "known_errors": ["This method's transition states missed our check against measurements: r²SCAN+rVV10 put 18 of 19, mostly of small molecules on silicon and metals, lower against the gas than experiments do, and was off by 0.38 eV on average (76% of their mean size, or 3.7 decades in a rate at 250 °C), and rev-vdW-DF2 by 0.30 eV (59%). A second check judged r²SCAN+rVV10's mean errors by pass marks that we fixed beforehand. Its measurements are mostly of small molecules, and its desorptions mostly of weakly bound ones, near 200 K. The 55 free-energy barriers to desorption from metals were 22% off, mostly too high, which passes, but is no better than guessing one value for all (rev-vdW-DF2 was 30% off, mostly too low, and misses). Without Au and Ag r²SCAN+rVV10's error is 32%, which would miss. The 31 on bare oxides and graphite were 18% off, which passes (rev-vdW-DF2 was 29% off, and misses). The 20 prefactors of desorption were 1.5 decades off, mostly too high, which only just passes, but is no better than guessing one value for all. The 16 free-energy barriers to a first reaction on metals were 26% off, mostly too low, which misses (rev-vdW-DF2 was 26% off, mostly too low, and misses). The 14 free-energy barriers to a layer's decomposition on metals were 51% off, mostly too high, which misses, and is no better than guessing one value for all (rev-vdW-DF2 was 50% off, and misses). The worst was four times too high, in a perfect layer that left its fragments no free site, and 3 more layers gave no value. The 10 chances that a precursor reacts at a collision were 4.2 decades off, too high in 8, which misses, and is no better than guessing one value for all (rev-vdW-DF2 was 4.0 decades off, too high in 8, and misses). About half of those references are our estimates from the dose that saturates a face, whereas the calculation is for its best site. The 12 chances that H₂ or CH₄ reacts at a collision with a metal were 1.6 decades off, too high in 12, which passes (rev-vdW-DF2 was 1.0 decades off, too high in 10, and passes). The 43 full layers' densities were 27% off, which misses. On metals the outcome was right for 42 of 43 molecules that react on heating, and 18 of 27 that leave whole, which misses. Another 5 of its slowest cases hadn't ended. No rate was checked for a precursor of Mo, Ru or Hf, on a native oxide, or for any precursor on a layer.", "Outside the rates, energies are electronic ones, extrapolated to no smearing, with no zero-point, thermal or entropy terms and no spin–orbit coupling. They hold for this slab and coverage, and the slab's size wasn't varied for this case.", "The layer is one small, perfect patch, and its neighbours' rearranging adds noise to every energy. A molecule beside a gap, a step or an earlier loss may go much sooner. One that has made further bonds to the face or to its neighbours, which this layer leaves out, may go much later.", "These are calculated steps on ideal slabs, and no forecast of whether or where a film grows, even where the methods agree. A rule that we built on such steps called 22 of 50 published cases of selective deposition rightly (44%), where always saying “no selectivity” gets 25."], "doubts": ["Some of these results are doubtful; see the notes after them."], "binding": {"value": {"quantity": "adsorption energy, which is negative where it binds. With its sign turned it's the barrier to desorption, if none lies in the way of adsorption", "eV": {"r²SCAN+rVV10": -0.61, "optB88-vdW": -0.53, "rev-vdW-DF2": -0.49, "RPBE": 0.08}, "agreement": "The slab's 3 methods with dispersion agree on the sign, and span 0.12 eV, or 20% of r²SCAN+rVV10's value. RPBE, without dispersion, has the opposite sign to r²SCAN+rVV10."}, "held_by": "1 bond between its O and the face's Cu and 2 hydrogen bonds between its H and the face's O", "shortest_distances_Å": {"its O to the face's Cu": 2.02, "its H to the face's O": 1.71}, "states": {"the surface alone": {"bonded_neighbours_Å": {"Cu97": "9 Cu at 2.43 to 2.58", "O127": "C126 1.26, Cu105 2.14"}, "bader_charges_e": {"Cu97": 0.05, "O127": -1.21}, "work_function_eV": 4.78, "d_band_centres_from_the_fermi_level_eV": {"Cu97": -2.71}, "dipole_e_Å": 0.17}, "the free molecule": {"bonded_neighbours_Å": {"O165": "H166 0.96, H167 0.96", "H166": "O165 0.96"}, "bader_charges_e": {"O165": -1.14, "H166": 0.57}, "homo_lumo_gap_eV": {"r²SCAN+rVV10": 7.22}}, "the bound molecule": {"bonded_neighbours_Å": {"Cu97": "O165 2.02, 9 Cu at 2.48 to 2.60", "O127": "C126 1.27, Cu101 2.11", "O165": "H167 0.98, H166 0.98, Cu97 2.02", "H166": "O165 0.98"}, "bader_charges_e": {"Cu97": 0.18, "O127": -1.22, "O165": -1.21, "H166": 0.64, "sum over the atoms from the gas": 0.06}, "work_function_eV": 4.83, "dipole_e_Å": 0.12}}, "vibrations": {"method": "r²SCAN+rVV10, harmonic, with imaginary wavenumbers written as negative", "moving_atoms": "H2O3", "zero_point_energy_less_the_reactants_eV": 0.13, "wavenumbers_per_cm": [3400, 3367, 1591, 1000, 956, 898, 837, 515, 406, 387, 340, 283, 263, 235, 205]}, "positions_Å": "Cu97 0.72 11.32 12.16; Cu101 0.71 8.72 12.23; C126 0.27 7.87 15.18; O127 0.89 8.58 14.33; O165 0.77 11.22 14.18; H166 0.62 10.27 14.40; H167 -0.05 11.70 14.44"}, "reactions": [{"sort": "the group's replacement by the co-reactant", "equation": "C₅HF₆O₂* + H₂O → Hhfac + OH*", "reacting_bonds": {"where_the_path's_search_began": "at a Cu atom bonded to nine Cu and two O, for the second molecule that was tried", "bonds_to_form": ["H166–O123"], "bonds_to_break": ["O165–H166"], "pairs_that_the_search_drew_together": ["O165–Cu101"], "bonds_free_to_break_or_stay": ["O123–Cu96", "O123–Cu101", "O127–Cu101", "O127–Cu105"]}, "outcome": "One saddle was found on the path.", "values": [{"quantity": "barrier, from the bound molecule to the highest saddle", "eV": {"r²SCAN+rVV10": 0.74, "optB88-vdW": 1.07, "rev-vdW-DF2": 0.98, "RPBE": 1.52}, "agreement": "The slab's 3 methods with dispersion span 0.33 eV, or 45% of r²SCAN+rVV10's value."}, {"quantity": "energy of the highest saddle, from the reactants apart", "eV": {"r²SCAN+rVV10": 0.13, "optB88-vdW": 0.54, "rev-vdW-DF2": 0.49, "RPBE": 1.6}, "agreement": "The slab's 3 methods with dispersion agree on the sign, and span 0.41 eV, or 315% of r²SCAN+rVV10's value. RPBE, without dispersion, has the same sign as r²SCAN+rVV10."}, {"quantity": "reaction energy with all the products on the surface, from the reactants apart", "eV": {"r²SCAN+rVV10": 0.04, "optB88-vdW": 0.5, "rev-vdW-DF2": 0.46, "RPBE": 1.55}, "agreement": "The slab's 3 methods with dispersion agree on the sign, and span 0.46 eV, about a value near zero. RPBE, without dispersion, has the same sign as r²SCAN+rVV10."}, {"quantity": "reaction energy with the by-product in the gas, from the reactants apart", "eV": {"r²SCAN+rVV10": 0.79, "optB88-vdW": 0.8, "rev-vdW-DF2": 0.36, "RPBE": -1.33}, "agreement": "The slab's 3 methods with dispersion agree on the sign, and span 0.44 eV, or 56% of r²SCAN+rVV10's value. RPBE, without dispersion, has the opposite sign to r²SCAN+rVV10."}, {"quantity": "desorption energy of the by-product, which includes the surface's relaxation afterwards, with no barrier searched for", "eV": {"r²SCAN+rVV10": 0.74, "optB88-vdW": 0.3, "rev-vdW-DF2": -0.1, "RPBE": -2.88}, "agreement": "The slab's 3 methods with dispersion disagree on the sign, and span 0.84 eV, or 114% of r²SCAN+rVV10's value. RPBE, without dispersion, has the opposite sign to r²SCAN+rVV10."}], "states": [{"state": "the path's start", "is": "a minimum", "energy_eV": -0.61, "lengths_Å": {"H166–O123": 2.45, "O165–H166": 0.98, "O165–Cu101": 3.18, "O123–Cu96": 2.04, "O123–Cu101": 3.36, "O127–Cu101": 2.11, "O127–Cu105": 3.19}, "bonded_neighbours_Å": {"Cu96": "O123 2.04, 9 Cu at 2.50 to 2.60", "Cu101": "O127 2.11, 9 Cu at 2.48 to 2.60", "Cu105": "9 Cu at 2.47 to 2.54", "O123": "C124 1.25, Cu96 2.04", "O127": "C126 1.27, Cu101 2.11", "O165": "H167 0.98, H166 0.98, Cu97 2.02", "H166": "O165 0.98"}, "bader_charges_e": {"Cu96": 0.2, "Cu101": 0.18, "Cu105": 0.01, "O123": -1.2, "O127": -1.22, "O165": -1.21, "H166": 0.64, "sum over the atoms from the gas": 0.06}, "work_function_eV": 4.83, "dipole_e_Å": 0.12, "other_bonds_since_the_reactants": "Cu88–O151 and Cu97–O165 formed"}, {"state": "the saddle", "is": "a saddle", "energy_eV": 0.13, "lengths_Å": {"H166–O123": 1.13, "O165–H166": 1.3, "O165–Cu101": 2.48, "O123–Cu96": 2.02, "O123–Cu101": 2.83, "O127–Cu101": 2.05, "O127–Cu105": 2.13}, "angles_deg": {"O165–H166–O123": 162, "Cu96–O123–H166": 100, "Cu101–O123–H166": 60}, "imaginary_wavenumber_per_cm": 506, "bonded_neighbours_Å": {"Cu96": "O123 2.02, 9 Cu at 2.46 to 2.59", "Cu101": "O127 2.05, 9 Cu at 2.42 to 2.60", "Cu105": "O127 2.13, 9 Cu at 2.46 to 2.60", "O123": "H166 1.13, C124 1.42, Cu96 2.02", "O127": "C126 1.33, Cu101 2.05, Cu104 2.11, Cu105 2.13", "O165": "H167 0.96, Cu97 1.97", "H166": "O123 1.13"}, "bader_charges_e": {"Cu96": 0.2, "Cu101": 0.26, "Cu105": 0.17, "O123": -1.14, "O127": -1.21, "O165": -1.21, "H166": 0.64}, "work_function_eV": 4.92, "dipole_e_Å": 0.03, "other_bonds_since_the_reactants": "Cu97–O165, Cu100–C124 and Cu104–O127 formed"}, {"state": "the path's end", "is": "a minimum", "energy_eV": 0.04, "lengths_Å": {"H166–O123": 0.99, "O165–H166": 1.77, "O165–Cu101": 2.32, "O123–Cu96": 2.09, "O123–Cu101": 2.88, "O127–Cu101": 2.08, "O127–Cu105": 2.13}, "bonded_neighbours_Å": {"Cu96": "O123 2.09, 9 Cu at 2.46 to 2.57", "Cu101": "O127 2.08, 9 Cu at 2.42 to 2.62", "Cu105": "O127 2.13, 9 Cu at 2.46 to 2.61", "O123": "H166 0.99, C124 1.46, Cu96 2.09", "O127": "C126 1.33, Cu104 2.06, Cu101 2.08, Cu105 2.13", "O165": "H167 0.96, Cu97 1.96, Cu102 2.09", "H166": "O123 0.99"}, "bader_charges_e": {"Cu96": 0.18, "Cu101": 0.29, "Cu105": 0.17, "O123": -1.12, "O127": -1.21, "O165": -1.2, "H166": 0.64}, "work_function_eV": 4.93, "dipole_e_Å": 0.03, "other_bonds_since_the_reactants": "Cu97–O165, Cu100–C124, Cu102–O165 and Cu104–O127 formed"}, {"state": "the surface after the step", "is": "a minimum", "lengths_Å": {"O165–Cu101": 1.99}, "bonded_neighbours_Å": {"Cu96": "9 Cu at 2.45 to 2.58", "Cu101": "O165 1.99, 9 Cu at 2.44 to 2.65", "Cu105": "9 Cu at 2.45 to 2.56", "O165": "H167 0.96, Cu101 1.99, Cu97 1.99, Cu102 2.01"}, "bader_charges_e": {"Cu96": 0.03, "Cu101": 0.2, "Cu105": -0.01, "O165": -1.21}, "work_function_eV": 4.76, "dipole_e_Å": 0.17, "other_bonds_since_the_reactants": "Cu97–O165 and Cu102–O165 formed, and Cu102–O137 and Cu106–O141 parted"}, {"state": "the leaving gas", "is": "a molecule of C₅H₂O₂F₆", "lengths_Å": {"H166–O123": 1.02}, "bonded_neighbours_Å": {"O123": "H166 1.02, C124 1.30", "O127": "C126 1.24", "H166": "O123 1.02"}, "bader_charges_e": {"O123": -1.16, "O127": -1.15, "H166": 0.65}, "homo_lumo_gap_eV": {"r²SCAN+rVV10": 3.71}}], "vibrations_at_its_top": {"method": "r²SCAN+rVV10, harmonic, with imaginary wavenumbers written as negative", "moving_atoms": "C5H3F8O3", "zero_point_energy_less_the_reactants_eV": -0.03, "wavenumbers_per_cm": [3783, 3178, 1634, 1561, 1439, 1371, 1289, 1220, 1180, 1158, 1114, 1099, 1074, 1046, 993, 875, 858, 817, 789, 730, 725, 703, 677, 673, 647, 643, 584, 566, 558, 529, 505, 463, 439, 416, 363, 347, 344, 339, 337, 331, 312, 300, 260, 233, 216, 211, 175, 155, 128, 121, 101, 95, 71, 66, 63, 36, -505]}, "positions_Å": {"the saddle": "Cu96 -1.51 10.05 12.13; Cu97 0.74 11.34 12.12; Cu100 -1.56 7.51 12.30; Cu101 0.68 8.76 12.06; Cu104 0.69 6.21 12.09; Cu105 2.95 7.50 12.17; O123 -1.14 9.60 14.07; C124 -1.48 8.24 14.26; C125 -0.53 7.44 15.04; C126 0.76 7.21 14.72; O127 1.36 7.56 13.58; C128 1.66 6.42 15.63; F129 2.75 7.13 15.98; F130 2.11 5.30 15.01; F131 1.05 6.02 16.76; C132 -2.81 8.23 14.98; F133 -3.71 9.12 14.45; F134 -3.39 7.02 14.94; F135 -2.71 8.58 16.28; H136 -0.89 6.97 15.94; O165 1.11 10.43 13.84; H166 -0.05 9.91 14.13; H167 1.30 11.12 14.49", "the surface after the step": "Cu96 -1.50 10.01 12.09; Cu97 0.70 11.36 12.15; Cu101 0.66 8.71 12.19; Cu102 2.97 10.00 12.15; Cu105 2.91 7.49 12.10; O165 1.44 10.04 13.44; H167 1.26 10.07 14.39"}}], "rates": {"about": "Rates are by transition-state theory, from each named method's energies on r²SCAN+rVV10's structures, with a value for each temperature. The spread is the range of the methods' logarithms. rev-vdW-DF2 and optB88-vdW are close kin, so their agreement shows little. Gases are ideal, with their translation, rigid rotation, symmetry number and spin. Calculated vibrations are r²SCAN+rVV10's harmonic ones, of the whole molecule and of the surface's light atoms that it engages. A small imaginary one counts as real, and any under 50 cm⁻¹ is raised to that. Every site is taken to cover 0.2 nm², to match the calculated one, to ignore its neighbours and to trap each molecule that strikes it while it's empty. Desorption follows from that by detailed balance. “At once” marks a constant over kT/h, about 10¹³ s⁻¹, where this theory fails and no spread is given. A reaction's rate is how fast an unreacted site is converted for good, if that were its only reaction. A layer's group that leaves as a molecule counts as lost only once it's in the gas. The rate includes the wait for a molecule, so it can't exceed the collisions, and methods that all reach that limit may still differ on the barrier. Tunnelling, other conformers and a weakly bound molecule's free gliding are left out, so the spread isn't the whole error. These are single steps on an ideal face, and not rates of growth.", "celsius": [150, 250, 350, 450], "gas_pressure_Pa": 10, "log10_collisions_with_a_site_per_second": [4.8, 4.7, 4.7, 4.7], "the_whole_molecule": {"vibrations": "calculated", "entropy_of_adsorption_J_per_mol_K_at_250_C_and_1_bar": -164, "desorption": {"log10_prefactor_per_second_at_250_C": 17.1, "arrhenius_activation_energy_eV_at_250_C": {"r²SCAN+rVV10": 0.51, "optB88-vdW": 0.43}, "log10_rate_constant_per_second": {"r²SCAN+rVV10": [11.1, 12.2, 13.0, "at once"], "rev-vdW-DF2": [12.4, "at once", "at once", "at once"], "optB88-vdW": [12.0, 13.0, "at once", "at once"], "spread": [1.3, null, null, null]}}, "log10_share_of_sites_taken_if_it_did_not_react": {"r²SCAN+rVV10": [-6.3, -7.5, -8.3, -8.9], "rev-vdW-DF2": [-7.6, -8.6, -9.2, -9.7], "optB88-vdW": [-7.2, -8.2, -8.9, -9.4], "spread": [1.3, 1.1, 0.9, 0.8]}}, "reactions": [{"equation": "C₅HF₆O₂* + H₂O → Hhfac + OH*", "vibrations": "calculated", "over_its_transition_state_from_the_bound_molecule": {"log10_prefactor_per_second_at_250_C": 11.9, "arrhenius_activation_energy_eV_at_250_C": {"r²SCAN+rVV10": 0.59, "rev-vdW-DF2": 0.83, "optB88-vdW": 0.92}, "log10_rate_constant_per_second": {"r²SCAN+rVV10": [4.9, 6.2, 7.1, 7.8], "rev-vdW-DF2": [2.0, 3.9, 5.2, 6.1], "optB88-vdW": [0.9, 3.0, 4.4, 5.5], "spread": [4.0, 3.2, 2.7, 2.3]}}, "log10_reverse_rate_constant_per_second": {"r²SCAN+rVV10": ["at once", "at once", 13.0, 13.0], "rev-vdW-DF2": ["at once", "at once", "at once", "at once"], "optB88-vdW": ["at once", "at once", "at once", "at once"]}, "desorption_of_its_by_product": {"log10_prefactor_per_second_at_250_C": 19.6, "arrhenius_activation_energy_eV_at_250_C": {"r²SCAN+rVV10": 0.68}, "log10_rate_constant_per_second": {"r²SCAN+rVV10": [11.4, 13.0, "at once", "at once"], "rev-vdW-DF2": ["at once", "at once", "at once", "at once"], "optB88-vdW": ["at once", "at once", "at once", "at once"]}}, "log10_chance_that_a_colliding_molecule_reacts_before_it_leaves": {"r²SCAN+rVV10": [-7.8, -6.3, -5.9, -5.7], "rev-vdW-DF2": [-11.2, -10.0, -9.2, -8.5], "optB88-vdW": [-11.7, -10.4, -9.4, -8.7], "spread": [3.9, 4.1, 3.5, 3.0]}, "log10_rate_per_site_per_second": {"r²SCAN+rVV10": [-3.0, -1.6, -1.2, -1.1], "rev-vdW-DF2": [-6.5, -5.3, -4.5, -3.8], "optB88-vdW": [-6.9, -5.6, -4.7, -4.1], "spread": [3.9, 4.0, 3.5, 3.0]}}]}, "notes_on_the_results": {"doubts": ["The face has rearranged under the bound molecule, in that 2 of its Cu–O bonds parted. The binding includes that, and no barrier to it was searched for."]}, "run_times": ["r²SCAN+rVV10 relaxation, with the learned potential PET-MAD choosing the steps, 6 runs (152 to 167 atoms): 363 to 1,702 s each on 16 vCPUs (AMD EPYC, Intel Xeon).", "r²SCAN+rVV10 single point, with a search for lower electronic states, 9 runs (152 to 167 atoms): 1,249 to 2,663 s each on 16 vCPUs (AMD EPYC, Intel Xeon).", "r²SCAN+rVV10 relaxation of a molecule in the DFT code, with the learned potential PET-MAD choosing the steps, 2 runs (3 to 15 atoms): 14 to 22 s each on 8 vCPUs (AMD EPYC).", "r²SCAN+rVV10 single point of a molecule in the DFT code, with a search for lower electronic states, 2 runs (3 to 15 atoms): 15 to 25 s each on 8 vCPUs (AMD EPYC).", "search for the step's paths with the learned potential PET-MAD and D3(BJ) (167 atoms): 12,895 s on 32 vCPUs (AMD EPYC).", "r²SCAN+rVV10 search for saddles and their ends in the DFT code, with the learned potential PET-MAD choosing the steps (167 atoms): 4,360 s on 16 vCPUs (AMD EPYC).", "anneals by molecular dynamics, and relaxations with a learned potential, and not DFT (152 atoms): 27 s on one shared H100.", "rev-vdW-DF2 single point of a molecule in the DFT code, with a search for lower electronic states, 2 runs (3 to 15 atoms): 12 to 24 s each on 8 vCPUs (AMD EPYC).", "optB88-vdW single point of a molecule in the DFT code, with a search for lower electronic states, 2 runs (3 to 15 atoms): 11 to 30 s each on 8 vCPUs (AMD EPYC).", "RPBE single point of a molecule in the DFT code, with a search for lower electronic states, 2 runs (3 to 15 atoms): 7 to 15 s each on 8 vCPUs (AMD EPYC).", "rev-vdW-DF2 single point, with a search for lower electronic states (164 atoms): 812 s on 16 vCPUs (AMD EPYC).", "optB88-vdW single point, with a search for lower electronic states (164 atoms): 1,130 s on 16 vCPUs (Intel Xeon).", "RPBE single point, with a search for lower electronic states (164 atoms): 597 s on 16 vCPUs (AMD EPYC).", "rev-vdW-DF2 single points on 4 structures in the DFT code, with a search for lower electronic states (167 atoms): 3,894 s on 16 vCPUs (AMD EPYC).", "optB88-vdW single points on 4 structures in the DFT code, with a search for lower electronic states (167 atoms): 3,719 s on 16 vCPUs (AMD EPYC).", "RPBE single points on 4 structures in the DFT code, with a search for lower electronic states (167 atoms): 3,836 s on 16 vCPUs (Intel Xeon).", "r²SCAN+rVV10 force constants by finite differences in the DFT code, 13 runs (152 to 167 atoms): 1,036 to 11,842 s each on 16 vCPUs (AMD EPYC, Intel Xeon).", "r²SCAN+rVV10 force constants by finite differences in the DFT code, 2 runs (3 to 15 atoms): 36 to 728 s each on 8 vCPUs (AMD EPYC, Intel Xeon)."]}